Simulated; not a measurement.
{"formula": "GdIrBr6", "space_group": "C2", "property": "refractive index and optical absorption", "method": {"name": "r²SCAN+rVV10 by independent particles, moved to HSE06's gap, without excitons, local fields, phonons or spin–orbit coupling", "program": "dft", "known_error": "We have no test on magnets, and in our tests on 54 other crystals with direct gaps over 1.2 eV, it missed the refractive index measured below the gap by 3% on average."}, "notes": ["In a magnet one shift for all transitions is crude, and those within an ion's own shell, which colour many such crystals, are missing. Local fields would lower the index and the absorption most for light polarised perpendicular to its layers. In our tests on four layered semiconductors, that index less the one within the layers was 0.2 to 0.6 too high, so a large birefringence may be half the real one, and a small one many times too small or of the wrong sign. If p, d or f levels of Ir form a band edge, spin–orbit coupling mixes them, which can brighten a weak or forbidden transition, though not one that parity forbids, and can shrink the spread between polarisations. r²SCAN+rVV10 misplaces the f levels of Gd, so the transitions from or to them are unreliable.", "Spin–orbit coupling, which is left out, narrows the band gap by an estimated 0.09 eV, and may move the onsets by as much.", "The onsets share the error of HSE06's gap. In our tests on nine compounds of Pd, Pt or Ir without moments, none an oxide, fluoride or chloride, HSE06 missed the measured gap by 0.3 eV on average, either way.", "Coordinates of k are in the reciprocal axes of the conventional cell.", "The remaining notes are on the crystal's structure and ground state.", "The gap of a halide in r²SCAN+rVV10 is typically 25 to 35% too narrow, by our tests.", "r²SCAN+rVV10 can choose the wrong magnetic order, or give one to a crystal that really has none."], "caution": "The crystal's structure or ground state is in some doubt; see the notes after the results.", "structure": {"cell": {"a": 6.617, "b": 11.421, "c": 6.64, "beta": 109.1}, "sites": [["Gd", "2a", 0, 0, 0], ["Ir", "2a", 0, 0.332, 0], ["Br", "4c", 0.2258, 0.3258, 0.7611], ["Br", "4c", 0.2216, 0.4866, 0.2438], ["Br", "4c", 0.2385, 0.1842, 0.2473]], "relaxed_in": "r²SCAN+rVV10", "starting_structure": "a calculated one from the Open Quantum Materials Database"}, "values": {"refractive_index_at_long_wavelengths": 2.11, "electronic_permittivity": 4.44, "refractive_index_at_589_nm": 2.19, "refractive_index_at_589_nm_by_polarisation": {"nearly perpendicular to the ab plane": 2.15, "at 5° from a": 2.21, "along b": 2.21}, "birefringence_at_long_wavelengths": 0.049, "birefringence_at_589_nm": 0.062, "abbe_number": 16, "onset_of_direct_absorption_at_1_per_μm_eV": 3.35, "onset_above_band_gap_eV": 0.3, "onset_of_direct_absorption_at_10_per_μm_eV": 3.52, "direct_absorption_at_589_nm_per_μm": 0, "efficiency_of_an_ideal_solar_cell_0.5_μm_thick_by_direct_absorption_percent": 1.9}, "ground_state": {"method": "r²SCAN+rVV10", "program": "dft", "energy_above_hull_meV_per_atom": 50, "magnetic_order": "ferromagnetic", "kind_of_order_is_decided_in_this_method": false}, "notes_on_the_results": {"notes": ["Every transition is moved up by 1.10 eV, which makes the least direct gap 3.19 eV, as in HSE06. The band gap in HSE06 is 3.04 eV, and without a phonon or the flip of a spin nothing is absorbed between the two.", "The transition across r²SCAN+rVV10's least direct gap, at the zone-boundary point k = (0, 1, 0.5), is forbidden or nearly so: its Kane energy 2|p|²/m is under 0.01 eV. The first transition at that point whose mean Kane energy is 1 eV or more lies 1.56 eV higher.", "Some polarisation reaches 1 per μm at 3.32 eV, and at 3.41 eV all of them do, a spread of 0.09 eV. The first polarisation lies along b and the last at 46° from c, 90° apart.", "Up to 10 eV, the mean ε₂, smoothed by 0.1 eV, has 5 peaks, of which the lowest in energy and the most prominent are 1.7 at 3.7 eV, 4.5 at 5.2 eV, 6.1 at 6.8 eV and 4.9 at 9.1 eV.", "Sunlight (AM1.5G) offers 1.6 mA/cm² above the band gap of 3.04 eV, of which a film 500 nm thick on a mirror, with no reflection at its front, absorbs 0.8 by direct transitions. With only the radiative loss of a perfect absorber with that gap, a film's efficiency would be 1.9%.", "The remaining notes are on the crystal's structure and ground state.", "The magnetic order is undecided, since the lowest states are too close to rank with confidence."]}, "run_times": {"this_property": ["HSE06 single point with band energies (8 atoms, 36 k-points, bands at 5 k-points, spin-polarised): 62 s on 16 vCPUs (Intel Xeon).", "r²SCAN+rVV10 single point with independent-particle optics (8 atoms, 192 k-points, 48-point k-mesh for the optics, 102 bands, k·p interpolation between the k-points, spin-polarised): 68 s on 16 vCPUs (Intel Xeon).", "r²SCAN+rVV10 single point with independent-particle optics (8 atoms, 192 k-points, 1 k-point for the optics, 33 empty bands, spin-polarised): 82 s on 16 vCPUs (Intel Xeon).", "Together these used 57 vCPU-minutes."]}}